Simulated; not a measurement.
{"formula": "Li3ScCd4", "space_group": "P4/mmm", "property": "plasma frequency and Fermi velocity", "method": {"name": "r²SCAN", "program": "The DFT code and BoltzTraP2 26.3.1", "known_error": "In our tests on 28 metals, its plasma frequencies missed the measured ones by 13% in the median and were mostly too high, most of all in the magnets Fe and FeSn, at 1.7 and 2.6 times the measured."}, "notes": ["BoltzTraP2 interpolated the bands from 360 irreducible k-points. The sums over the Fermi surface are at 300 K, without spin–orbit coupling. The plasma frequency is Drude's, unscreened. All electrons are taken to have one mean free path λ, which isn't calculated. Correlations that make electrons heavier are left out.", "These are the figures of the magnetic order that is given, and can change much with that order."], "caution": "The crystal's structure or ground state is in some doubt; see the notes after the results.", "structure": {"cell": {"a": 3.29, "c": 13.916}, "sites": [["Li", "1a", 0, 0, 0], ["Li", "2g", 0, 0, 0.2379], ["Sc", "1b", 0, 0, 0.5], ["Cd", "2h", 0.5, 0.5, 0.119], ["Cd", "2h", 0.5, 0.5, 0.3556]], "relaxed_in": "r²SCAN", "starting_structure": "a calculated one from the Alexandria database"}, "values": {"plasma_frequency_eV": 5.87, "rms_fermi_velocity_1e5_m_per_s": 7.46, "resistivity_times_mean_free_path_1e-16_ohm_m2": 11.4, "lowest_plasma_frequency_eV": 5.49, "highest_plasma_frequency_eV": 6.05, "resistivity_times_mean_free_path_along_best_axis_1e-16_ohm_m2": 10.7, "resistivity_times_mean_free_path_along_worst_axis_1e-16_ohm_m2": 13.0, "spin_polarisation_of_current_percent": -11}, "ground_state": {"method": "r²SCAN", "program": "dft", "energy_above_hull_meV_per_atom": 21, "magnetic_order": "ferromagnetic", "kind_of_order_is_decided_in_this_method": false}, "notes_on_the_results": {"notes": ["The plasma frequency is 6.05 eV in the ab plane and 5.49 along c, with a root mean square of 5.87.", "The resistivity times λ is 10.7 × 10⁻¹⁶ Ω m² in the ab plane and 13.0 along c, with a harmonic mean of 11.4.", "The mean plasma frequency is 3.91 eV for the majority spin and 4.38 eV for the minority spin, which add in squares. In these sums the two spins have 0.25 and 0.19 states per eV and atom, with root-mean-square velocities of 6.59 and 8.47 × 10⁵ m/s. With one relaxation time, the current's spin polarisation is 11%, in favour of the minority spin.", "The remaining notes are on the crystal's structure and ground state.", "The magnetic order is undecided, since the lowest states are too close to rank with confidence. DFT often gives a metal weak moments that the real one lacks, so this one's may not be real."]}, "run_times": {"this_property": ["r²SCAN single point with band energies, 5 runs (8 atoms, 576 k-points, spin-polarised): from 14 s (bands at 144 k-points) to 38 s (bands at 320 k-points) on 16 vCPUs (Intel Xeon), summing to 1.9 min.", "BoltzTraP2, band interpolation and Boltzmann transport, 3 runs (8 atoms): from 22 s (13 bands, 144 irreducible k-points) to 26 s (13 bands, 360 irreducible k-points) on 4 vCPUs (Intel Xeon), summing to 72 s.", "Together these used 35 vCPU-minutes."]}}